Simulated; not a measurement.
{"material": "amorphous SiO₂/largely crystalline HfO₂ with an oxide layer of 50% La and 50% Zr", "family": "dipole layers between amorphous silica and largely crystalline hafnia", "design": {"dopant": "Zr", "codopant": "La", "share": 50}, "added_cations_1e14_per_cm2": {"La": 3.63, "Zr": 3.63}, "method": "Learned potentials made this structure. NEP89 quenched the two films, and PET-MAD relaxed them, and then, with every mass set to 25 u, melted the middle of the stack at 5000 K, held it at 3200 K for 4.5 ps, cooled it to 1400 K in 9 ps and then to 100 K, and relaxed it. r²SCAN at 500 eV (PAW, Γ point, dipole correction) then relaxed it for up to 12 steps, towards 0.12 eV/Å. Atoms tagged 0 stayed where the potentials put them, and those tagged 2 moved as one body. The undoped stacks' and crystalline oxides' values were calculated beforehand in the DFT code, with the same PAW files. A threshold shift is the vacuum step of a blank, which is the same stack with a layer of HfO₂, less this stack's.", "check_against_measurements": "This method missed its check: for six elements, differences between mean shifts were 0.32 V off, where 0.25 was allowed and predicting no change gives 0.44. That supports a large change's direction, and not its size. The other quantities are unchecked. No measured shift was compared for Zr.", "limits": "There is no silicon channel, gate metal or fixed charge, and the layer was put at the interface by hand. The potentials have no explicit long-range electrostatics. PET-MAD's energies favour large dipoles more than r²SCAN's do, so it probably exaggerates differences between layers. The slab's free faces can set its gap. The melt's height is fixed by an assumed volume for each oxide, which the added thickness mostly repeats.", "note": "This is one small glass. Its step scatters from glass to glass by 0.6 to 1.2 V, depending on the layer, so only the mean of many is a prediction. A state's shares are as the DFT code divides it among the atoms, and another division would give other shares.", "zero_of_the_shifts": "The blank only adds HfO₂ to HfO₂, which should shift nothing, yet its vacuum step lies 0.26 ± 0.05 V from that of the stack with no layer, for an unknown cause. So the zero of these shifts is unsure by about that much, and those from the blank were mostly more negative than the measured ones.", "threshold_shift_of_all_cells_V": {"mean": -0.437, "standard_error": 0.067, "cells": 128, "mean_from_the_stack_with_no_layer": -0.173}, "r2SCAN": {"vacuum_step_hafnia_less_silica_eV": -0.333, "slab_gap_eV": 4.249, "highest_filled_state_shares": {"O": 0.95, "Si": 0.0, "Hf": 0.03, "La": 0.0, "Zr": 0.01}, "lowest_empty_state_shares": {"O": 0.6, "Si": 0.35, "Hf": 0.0, "La": 0.03, "Zr": 0.01}, "threshold_shift_V": -0.933, "largest_force_left_eV_per_angstrom": 0.083, "dopants": {"La": {"effective_coordination_number": 5.29, "oxygen_bond_angstrom": 2.436, "share_of_its_oxygens_on_Si": 0.52, "share_of_its_oxygens_on_Hf": 0.43}, "Zr": {"effective_coordination_number": 5.45, "oxygen_bond_angstrom": 2.09, "share_of_its_oxygens_on_Si": 0.29, "share_of_its_oxygens_on_Hf": 0.62}}, "Si_O_Si_bridges": 43, "oxygens_on_one_Si": 10, "O_O_bonds": 0}, "structure_from_the_learned_potentials": {"cell_angstrom": [10.5, 10.5, 29.0], "elements": "O O Si O O O O O O Si Si O Si Si Si O O O Si O O O Si O O O Si Si O O Si O O O Si O Si O O Si O O O O O Si O Si O Si Si O O Si Si Si O O O O O Si O O O O Si Si O O O O Hf O O Hf Hf O O Hf O O O Hf O O O O O O O O O Hf O O O Hf Hf O O Hf O Hf O O Hf O Hf O Hf O O O Hf O Hf Hf O O O O O Hf Hf O Hf Hf Hf Hf O O O O O O Hf O O O O Hf O O La O O O O O Zr Zr Zr O La O O O O Zr O La La O O O", "tags": "0111101110000010111110111110000101101110001000100110001101101110110101012112212111112221121122221122211112222121211112222211211211111122112222221111111111111111111111", "positions_angstrom": [[4.499, 5.243, 7.902], [1.68, 2.564, 9.889], [2.922, 6.652, 11.759], [6.11, 7.541, 14.928], [2.35, 8.195, 11.357], [5.368, 9.921, 7.732], [9.816, 2.317, 15.239], [8.923, 0.368, 9.761], [8.259, 5.867, 10.884], [0.792, 3.009, 8.553], [7.914, 2.068, 6.279], [8.447, 5.785, 8.412], [2.76, 0.124, 5.538], [0.438, 2.083, 5.768], [7.777, 6.655, 9.583], [2.792, 8.955, 5.125], [1.067, 6.772, 14.429], [8.365, 8.201, 9.56], [8.024, 6.256, 12.436], [3.873, 0.584, 13.992], [0.431, 9.13, 9.748], [0.823, 3.657, 5.384], [5.406, 0.831, 13.48], [5.9, 1.203, 9.715], [9.251, 9.292, 11.805], [7.74, 2.603, 10.852], [1.323, 1.858, 11.377], [3.788, 9.513, 7.926], [1.086, 4.467, 7.834], [6.609, 2.054, 5.274], [2.963, 7.455, 5.956], [6.152, 6.476, 9.505], [4.731, 3.863, 5.648], [3.597, 6.932, 13.186], [4.95, 5.358, 9.52], [4.02, 1.155, 5.12], [0.438, 5.896, 13.202], [8.756, 5.853, 15.785], [5.887, 9.773, 13.221], [8.201, 5.135, 6.955], [9.337, 1.757, 5.525], [6.716, 5.608, 6.386], [10.168, 1.942, 11.481], [8.079, 3.522, 6.983], [2.84, 0.066, 7.157], [6.01, 0.874, 8.148], [5.447, 3.866, 10.16], [5.057, 2.26, 5.806], [9.622, 5.495, 6.185], [9.103, 1.916, 10.232], [6.09, 2.456, 10.733], [3.342, 8.028, 7.433], [1.396, 0.926, 5.078], [5.08, 5.308, 6.373], [1.919, 9.416, 10.365], [6.712, 8.462, 13.755], [7.493, 1.018, 7.469], [1.825, 2.392, 12.796], [1.516, 5.827, 11.966], [1.676, 6.366, 5.972], [3.779, 5.95, 10.522], [9.179, 9.943, 13.3], [9.749, 2.921, 9.148], [4.261, 6.503, 5.575], [3.224, 9.619, 9.441], [7.053, 7.559, 12.456], [0.707, 5.04, 6.322], [9.352, 9.341, 10.205], [0.707, 1.94, 7.35], [9.544, 6.65, 12.881], [5.08, 1.998, 7.419], [6.054, 1.5, 14.825], [9.15, 4.729, 22.383], [5.697, 10.195, 20.133], [3.772, 10.334, 18.181], [3.899, 2.142, 23.488], [7.399, 2.143, 23.49], [5.034, 7.111, 17.347], [5.648, 6.092, 23.863], [2.071, 9.01, 17.954], [2.154, 10.374, 20.292], [9.854, 8.355, 16.804], [9.032, 7.454, 20.092], [9.305, 8.931, 18.704], [0.395, 8.866, 22.107], [9.151, 3.287, 23.912], [3.898, 8.865, 22.104], [5.78, 10.012, 16.669], [9.151, 2.251, 19.944], [3.902, 6.143, 21.905], [7.86, 10.368, 18.235], [9.235, 10.255, 20.313], [7.393, 8.864, 22.105], [9.143, 9.978, 22.39], [7.396, 6.145, 21.905], [9.144, 0.843, 23.863], [2.113, 5.39, 20.233], [0.291, 6.257, 19.844], [5.646, 9.982, 22.393], [7.403, 3.615, 22.097], [2.148, 3.285, 23.906], [0.533, 1.178, 19.727], [5.665, 2.242, 19.732], [5.711, 3.762, 18.213], [9.141, 4.893, 20.248], [0.399, 6.146, 21.903], [5.651, 4.731, 22.382], [5.647, 0.846, 23.869], [0.395, 7.388, 23.493], [7.443, 5.09, 18.232], [3.897, 7.389, 23.493], [1.843, 4.387, 15.955], [9.143, 8.533, 23.917], [5.635, 4.916, 20.088], [9.147, 3.722, 18.538], [0.721, 8.026, 19.147], [7.338, 6.41, 19.806], [0.397, 2.142, 23.487], [2.146, 6.09, 23.859], [3.901, 3.614, 22.095], [2.147, 0.843, 23.86], [0.395, 0.894, 21.904], [3.75, 4.746, 18.191], [7.44, 1.124, 19.74], [7.393, 7.389, 23.494], [5.676, 7.46, 20.042], [2.391, 3.224, 17.635], [2.146, 9.977, 22.388], [5.412, 8.784, 18.429], [3.952, 6.193, 19.71], [0.427, 10.39, 18.214], [3.456, 8.045, 19.107], [2.408, 2.299, 19.515], [0.402, 2.781, 18.169], [3.904, 0.894, 21.906], [2.146, 8.532, 23.916], [3.955, 1.027, 19.815], [8.368, 0.827, 13.361], [7.394, 0.895, 21.907], [0.399, 3.615, 22.093], [5.644, 8.536, 23.922], [2.15, 4.729, 22.382], [9.147, 6.092, 23.861], [5.649, 3.289, 23.908], [3.667, 6.146, 15.712], [5.744, 4.761, 16.306], [7.516, 2.531, 17.91], [2.804, 9.569, 16.002], [0.149, 9.987, 13.928], [5.598, 1.883, 12.193], [0.064, 6.618, 16.304], [6.961, 6.362, 16.454], [1.123, 2.85, 14.735], [0.081, 4.377, 13.638], [2.247, 9.234, 13.819], [7.378, 5.031, 13.205], [4.348, 2.334, 17.454], [10.378, 5.424, 18.028], [2.263, 1.833, 16.105], [4.166, 0.649, 16.172], [1.793, 0.264, 11.299], [7.884, 0.554, 16.059], [8.464, 3.12, 13.494], [7.413, 7.776, 18.115], [8.172, 9.038, 14.305], [2.002, 7.224, 16.916]]}, "structure_after_r2SCAN": {"cell_angstrom": [10.5, 10.5, 29.0], "elements": "O O Si O O O O O O Si Si O Si Si Si O O O Si O O O Si O O O Si Si O O Si O O O Si O Si O O Si O O O O O Si O Si O Si Si O O Si Si Si O O O O O Si O O O O Si Si O O O O Hf O O Hf Hf O O Hf O O O Hf O O O O O O O O O Hf O O O Hf Hf O O Hf O Hf O O Hf O Hf O Hf O O O Hf O Hf Hf O O O O O Hf Hf O Hf Hf Hf Hf O O O O O O Hf O O O O Hf O O La O O O O O Zr Zr Zr O La O O O O Zr O La La O O O", "tags": "0111101110000010111110111110000101101110001000100110001101101110110101012112212111112221121122221122211112222121211112222211211211111122112222221111111111111111111111", "positions_angstrom": [[4.499, 5.243, 7.902], [1.733, 2.586, 9.839], [3.042, 6.732, 11.7], [6.361, 7.658, 14.797], [2.383, 8.247, 11.342], [5.368, 9.921, 7.732], [10.04, 2.508, 15.243], [8.971, 0.41, 9.735], [8.159, 5.818, 10.844], [0.792, 3.009, 8.553], [7.914, 2.068, 6.279], [8.447, 5.785, 8.412], [2.76, 0.124, 5.538], [0.438, 2.083, 5.768], [7.804, 6.699, 9.56], [2.792, 8.955, 5.125], [1.201, 6.939, 14.192], [8.47, 8.216, 9.579], [8.134, 6.356, 12.365], [4.093, 0.633, 13.853], [0.515, 9.19, 9.645], [0.823, 3.657, 5.384], [5.604, 0.943, 13.356], [5.944, 1.269, 9.698], [9.488, 9.409, 11.762], [7.815, 2.662, 10.819], [1.407, 1.904, 11.336], [3.788, 9.513, 7.926], [1.086, 4.467, 7.834], [6.609, 2.054, 5.274], [2.963, 7.455, 5.956], [6.183, 6.6, 9.385], [4.731, 3.863, 5.648], [3.772, 7.027, 13.093], [5.025, 5.44, 9.473], [4.02, 1.155, 5.12], [0.581, 5.966, 13.047], [9.188, 5.949, 15.608], [6.164, 9.926, 13.06], [8.201, 5.135, 6.955], [9.337, 1.757, 5.525], [6.716, 5.608, 6.386], [10.261, 1.987, 11.448], [8.079, 3.522, 6.983], [2.84, 0.066, 7.157], [6.01, 0.874, 8.148], [5.56, 3.971, 10.101], [5.057, 2.26, 5.806], [9.622, 5.495, 6.185], [9.164, 1.949, 10.239], [6.18, 2.557, 10.669], [3.342, 8.028, 7.433], [1.396, 0.926, 5.078], [5.08, 5.308, 6.373], [1.965, 9.461, 10.347], [6.946, 8.614, 13.639], [7.493, 1.018, 7.469], [1.975, 2.466, 12.711], [1.686, 5.837, 11.849], [1.676, 6.366, 5.972], [3.884, 6.057, 10.46], [9.406, 10.111, 13.223], [9.764, 2.955, 9.133], [4.261, 6.503, 5.575], [3.288, 9.644, 9.446], [7.255, 7.719, 12.327], [0.707, 5.04, 6.322], [9.453, 9.395, 10.161], [0.707, 1.94, 7.35], [9.707, 6.688, 12.609], [5.08, 1.998, 7.419], [6.252, 1.623, 14.699], [9.626, 4.866, 22.134], [6.145, 10.334, 19.902], [4.234, 10.461, 17.988], [4.374, 2.279, 23.239], [7.874, 2.28, 23.241], [5.499, 7.106, 17.296], [6.123, 6.228, 23.614], [2.522, 9.163, 17.801], [2.608, 10.486, 20.024], [10.249, 8.482, 16.58], [9.502, 7.569, 19.86], [9.753, 9.04, 18.485], [0.87, 9.002, 21.858], [9.627, 3.424, 23.663], [4.374, 9.002, 21.855], [6.162, 10.078, 16.447], [9.584, 2.385, 19.702], [4.378, 6.28, 21.655], [8.244, 10.438, 18.061], [9.718, 10.394, 20.067], [7.868, 9.0, 21.856], [9.619, 10.114, 22.141], [7.872, 6.282, 21.655], [9.62, 0.98, 23.613], [2.594, 5.52, 19.97], [0.756, 6.347, 19.61], [6.122, 10.118, 22.144], [7.878, 3.751, 21.847], [2.623, 3.421, 23.657], [0.971, 1.3, 19.497], [6.126, 2.387, 19.538], [6.151, 3.882, 17.994], [9.608, 5.01, 19.996], [0.874, 6.282, 21.654], [6.127, 4.868, 22.132], [6.123, 0.983, 23.62], [0.871, 7.525, 23.244], [7.899, 5.189, 17.995], [4.372, 7.526, 23.244], [2.198, 4.525, 15.753], [9.618, 8.67, 23.668], [6.102, 5.052, 19.829], [9.588, 3.822, 18.283], [1.165, 8.102, 18.878], [7.803, 6.531, 19.566], [0.872, 2.278, 23.238], [2.622, 6.226, 23.61], [4.376, 3.75, 21.845], [2.622, 0.979, 23.611], [0.87, 1.031, 21.654], [4.192, 4.856, 17.932], [7.88, 1.258, 19.525], [7.869, 7.526, 23.245], [6.162, 7.604, 19.863], [2.808, 3.368, 17.444], [2.622, 10.113, 22.139], [5.876, 8.916, 18.248], [4.442, 6.335, 19.441], [0.865, 10.508, 17.989], [3.921, 8.187, 18.907], [2.841, 2.439, 19.318], [0.843, 2.876, 17.954], [4.38, 1.031, 21.656], [2.622, 8.669, 23.666], [4.409, 1.196, 19.577], [8.578, 0.987, 13.3], [7.87, 1.032, 21.657], [0.874, 3.751, 21.843], [6.119, 8.672, 23.673], [2.626, 4.865, 22.132], [9.623, 6.228, 23.612], [6.125, 3.426, 23.658], [4.133, 6.216, 15.542], [6.217, 4.822, 16.08], [7.93, 2.617, 17.676], [3.151, 9.737, 15.879], [0.349, 10.212, 13.898], [5.678, 2.042, 12.128], [0.495, 6.746, 16.147], [7.397, 6.462, 16.245], [1.358, 2.969, 14.648], [0.246, 4.463, 13.542], [2.412, 9.306, 13.796], [7.503, 5.246, 13.306], [4.753, 2.428, 17.318], [10.858, 5.493, 17.808], [2.649, 1.991, 15.922], [4.528, 0.78, 16.01], [1.851, 0.309, 11.262], [8.224, 0.679, 15.923], [8.584, 3.313, 13.582], [7.866, 7.879, 17.877], [8.413, 9.159, 14.192], [2.454, 7.378, 16.635]]}, "run_times": ["melt and quench of 2 cells with the learned potential PET-MAD, 64 runs (166 atoms): 2,901 to 5,282 s each on 4 vCPUs (AMD EPYC, Intel Xeon).", "r²SCAN relaxation, 128 runs (166 atoms): 140 to 1,942 s each on 16 vCPUs (AMD EPYC, Intel Xeon).", "HSE06 single point, 4 runs (166 atoms): 425 to 568 s each on 16 vCPUs (AMD EPYC)."]}